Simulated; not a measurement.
{"formula": "Rb2CdPuSe4", "space_group": "P2/m", "property": "band gap", "method": {"name": "HSE06, without phonons or spin–orbit coupling", "program": "dft", "known_error": "We have no test on such magnets, and in our tests on four magnetic dioxides of actinides HSE06 missed the measured gap by 0.3 eV on average."}, "notes": ["Whether the gap is direct is judged in the zone of the magnetic cell, which is twice as large as the crystal's primitive cell and folds its bands.", "Spin–orbit coupling, which is left out, splits a partly filled f shell, and may change this gap markedly.", "The remaining notes are on the crystal's structure and ground state.", "A partly filled 5f shell has several states in r²SCAN, and a calculation can end in one that is up to 0.1 eV per atom above the lowest, with another gap and another ranking of the magnetic orders.", "r²SCAN puts the filled 5f levels of plutonium too high and the empty ones too low, so the real gap may be much wider than r²SCAN's.", "r²SCAN+rVV10 can choose the wrong magnetic order, or give one to a crystal that really has none."], "caution": "The crystal's structure or ground state is in some doubt; see the notes after the results.", "structure": {"cell": {"a": 7.157, "b": 4.228, "c": 8.285, "beta": 107.97}, "sites": [["Rb", "1a", 0, 0, 0], ["Rb", "1e", 0.5, 0.5, 0], ["Cd", "1f", 0, 0.5, 0.5], ["Pu", "1g", 0.5, 0, 0.5], ["Se", "2m", 0.235, 0, 0.6917], ["Se", "2n", 0.2753, 0.5, 0.3005]], "relaxed_in": "r²SCAN+rVV10", "starting_structure": "a calculated one from the Alexandria database"}, "values": {"band_gap_eV": 1.15, "gap_type": "indirect", "least_direct_gap_eV": 1.21, "band_gap_with_spin_orbit_eV": null}, "ground_state": {"method": "r²SCAN+rVV10", "program": "dft", "energy_above_hull_meV_per_atom": 49, "band_gap_eV": 0.67, "band_gap_with_spin_orbit_eV": 0.52, "magnetic_order": "antiferromagnetic"}, "notes_on_the_results": {"notes": ["HSE06 with spin–orbit coupling isn't set up here for magnets. The change that the coupling makes in r²SCAN+rVV10 would leave a gap of 1.00 eV, but what it does to this partly filled shell there needn't hold in HSE06.", "The remaining notes are on the crystal's structure and ground state.", "The ground state's moments on plutonium are the spins alone, without the orbital moments that spin–orbit coupling brings. The real moments on plutonium, and their order, may be quite different, or they may vanish."]}, "run_times": {"this_property": ["HSE06 single point with band energies (16 atoms, 24 k-points, bands at 8 k-points, spin-polarised): 26 min on 16 vCPUs (Intel Xeon).", "HSE06 single point with band energies (16 atoms, 24 k-points, bands at 8 k-points, spin-polarised): 20 min on 32 vCPUs (Intel Xeon).", "PBEsol+U single point, 2 runs (16 atoms, 6 k-points, spin-polarised): 24 to 69 s each on 4 vCPUs (Intel Xeon).", "PBEsol+U search for the lowest filling of the orbitals (16 atoms, 6 k-points, spin-polarised, light settings): 4.5 min on 4 vCPUs (Intel Xeon).", "Together these used 18 vCPU-hours."]}}